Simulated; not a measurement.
{"fragment": "NH2NH", "formula": "H3N2", "covered_by": "CO*, 10 in the cell, or 9.9 a nm²", "face": "Rh(111)", "about": "Part of a network of reactions for the thermal atomic layer deposition of Rh on itself. The slab was cut from the crystal at rev-vdW-DF2's lattice (a = 3.811 Å), and is 6.6 Å thick, with its lowest 50% of atoms held. In rev-vdW-DF2's tests of this slab with Cl, CO and an adatom, a finer k-mesh than the energies' moved an energy of adsorption by up to 0.01 eV (0.6%), a wider cell (where the site was the same) by 0.04 eV (2.1%), and more held layers by 0.06 eV (3.0%), where the percentages are of those energies' mean size. The clean slab has no moment in rev-vdW-DF2, but r²SCAN+rVV10 has a magnetic state that is 3 meV an atom lower, which isn't used.", "method": "Plane-wave PAW DFT in our DFT code. rev-vdW-DF2 made the structures and vibrations, from starts that learned potentials proposed, and r²SCAN+rVV10, optB88-vdW and RPBE are single points on those structures. optB88-vdW is close kin to rev-vdW-DF2, so their agreement shows little. RPBE has no dispersion, so it binds large fragments too weakly, to the slab and to each other. A star marks what is adsorbed. Energies are electronic, with no zero-point energy unless they say so. PET-MAD ran with D3 dispersion. The slab is Rh64, with its lowest 32 atoms held, in a cell of 1.01 nm² by 22.5 Å, with a dipole correction. Its k-mesh is 2×2 shifted for structures and 3×3 shifted for energies, which are extrapolated from a Gaussian smearing of 0.2 eV. Each energy had a search for lower electronic states. rev-vdW-DF2's also tested for a magnet, and the other methods have spin only where it found one. In a bond or a structure the slab's atoms are marked (s) and the layer's (l), and z is from the slab's highest atom under the layer alone. Atoms count as bonded within 1.22 times the sum of their covalent radii plus 0.1 Å, and hollows of different stacking aren't told apart. Wavenumbers are with the slab held still, so by the reduced mass the stretch of a bond to one of its atoms is too low, by up to about half where that atom is much the lighter. The layer is held still too, so the stretch of a heavy atom's bond to one of its light atoms can be several times too low. The layer's copies are spectators, and whatever the equation names is added to them. Every structure has that same count, which stay whole on the slab but are arranged anew, and its energy is taken against the layer alone, as its own search arranged it, which needn't be the lowest way. What is added can squeeze the spectators into the rest of a small cell, which can cost more than on a wide face at this coverage. Only a metal atom that is added, bare or in a complex, may bond to spectators, and not if one of its ligands is their like. Any other bond to one counts as another species, and so as another step. Whether such a layer would form, or last at a process's temperature, isn't tested here.", "the_layer_alone_in_rev-vdW-DF2": {"copies_by_their_bonds": {"C to 3 Rh": 6, "C to 2 Rh": 2, "C to 1 Rh": 2}}, "known_errors": ["Against 9 binding energies of H, O and small molecules on Ru, Rh and Ir, derived from measurements, the mean absolute error was 0.33 eV (29% of the mean size) in rev-vdW-DF2, 0.49 (43%) in r²SCAN+rVV10, 0.33 (29%) in optB88-vdW and 0.29 (25%) in RPBE. In rev-vdW-DF2, all of them were too strong. RPBE's error is mostly that of NH₃ and two alkanes, which it binds too weakly or not at all. In rev-vdW-DF2, 7 differences between them of over 0.2 eV (0.61 on average) were 25% off, and 100% had the right sign. So rev-vdW-DF2 missed our pass mark (0.2 eV and 25%, with differences under 50% off and 85% right in sign). Trends between faces are barely tested. No measured case had a halogen, a precursor or a large ligand, or was on Mo or a compound.", "That check is of clean faces. Among spectators only two values were checked, water's binding among O on Ru and CO's barrier to burning among O on Rh (with 0.44 of a layer, against the measured 0.5), and the mean absolute error was 0.18 eV (20% of the mean size) in rev-vdW-DF2, 0.33 (37%) in r²SCAN+rVV10, 0.18 (21%) in optB88-vdW and 0.27 (30%) in RPBE. These are too few for a pass.", "A lower arrangement may exist. A fragment that is no step's reactant has seldom had such a start.", "Of 161 random states and tops on covered faces, a search twice as long from another seed found one lower by over 0.1 eV for 29 (18%), by 1.12 eV at most, and only a higher one for 25. It found one for 1 of the 2 that had none.", "In 14 random cases with no spin in the narrower cells, VASP's r²SCAN+rVV10 gave the saddles' heights over their two ends within 0.008 eV of this program's on average (1.0% of their mean size), and 0.04 eV at worst."], "search": "The learned potential PET-MAD relaxed 72 starts, and then 32 changes to the lowest. Another learned potential relaxed the lowest again. DFT relaxed 4 of the proposed structures.", "reaction": "2 NH3(g) → NH2NH* + 1.5 H2(g)", "its_energy_eV": {"covered": {"rev-vdW-DF2": 0.51, "r²SCAN+rVV10": 0.37, "optB88-vdW": 0.51, "RPBE": 2.02, "range": "1.65 eV, 194% of their mean size (0.14 eV without RPBE)", "signs": "agree"}, "clean": {"rev-vdW-DF2": 0.45, "r²SCAN+rVV10": 0.42, "optB88-vdW": 0.47, "RPBE": 1.5}}, "rise_from_the_clean_face_eV": {"rev-vdW-DF2": 0.06, "r²SCAN+rVV10": -0.05, "optB88-vdW": 0.03, "RPBE": 0.51, "range": "0.56 eV, 345% of their mean size (0.11 eV without RPBE)", "signs": "differ"}, "in_rev-vdW-DF2": {"bonded": "N to 2 Rh; N to 1 Rh", "bonded_on_the_clean_face": "N to 2 Rh; N to 1 Rh", "bonds_to_the_slab_Å": {"N1–Rh(s)": [2.06, 2.06], "N3–Rh(s)": [2.14]}, "own_bonds_Å": {"N1–H2": 1.03, "N1–N3": 1.44, "N3–H4": 1.03, "N3–H5": 1.03}, "bader_charge_e": 0.02, "bader_charges_e": {"N1": -0.6, "H2": 0.41, "N3": -0.66, "H4": 0.43, "H5": 0.43}, "work_function_eV": {"the_layer_alone": 7.07, "with_it": 6.37}, "wavenumbers_cm-1": "230 287 392 406 500 703 727 910 1100 1204 1289 1564 3232 3292 3308", "to_the_nearest_spectators_Å": ["H5–O(l) 2.18", "H4–O(l) 2.18", "H5–O(l) 2.62"], "structure_Å": "N1 0.00 0.00 1.50; H2 0.00 0.61 2.33; N3 0.00 -1.40 1.85; H4 0.84 -1.63 2.40; H5 -0.85 -1.63 2.40; Rh(s) -1.30 0.28 -0.08; Rh(s) 1.31 0.28 -0.07; Rh(s) 0.00 -2.06 -0.18; O(l) -2.75 -0.56 2.51; O(l) 2.74 -0.55 2.51; O(l) -2.61 -3.57 2.51"}, "run_times": ["a search for a fragment's layers with the learned potential PET-MAD (104 atoms): 1,546 s on 16 vCPUs (AMD EPYC).", "anneals by molecular dynamics, and relaxations with a learned potential, and not DFT (84 atoms): 80 s on one shared H100.", "relaxations with a learned potential, and not DFT, 2 runs (84 to 89 atoms): 2 s each on one shared H100.", "rev-vdW-DF2 relaxation of a slab in our DFT code, 8 runs (84 to 89 atoms): 51 to 106 s each on 16 vCPUs (AMD EPYC, Intel Xeon).", "rev-vdW-DF2 single point on a slab in our DFT code, with a search for lower electronic states, 4 runs (84 to 89 atoms): 41 to 853 s each on 16 vCPUs (AMD EPYC, Intel Xeon).", "a search for a fragment's poses with the learned potential PET-MAD (69 atoms): 74 s on 16 vCPUs (AMD EPYC).", "a search for a fragment's poses among spectators with the learned potential PET-MAD (89 atoms): 333 s on 16 vCPUs (AMD EPYC).", "r²SCAN+rVV10 single point on a slab in our DFT code, with a search for lower electronic states, 2 runs (84 to 89 atoms): 127 to 314 s each on 16 vCPUs (AMD EPYC).", "optB88-vdW single point on a slab in our DFT code, with a search for lower electronic states, 2 runs (84 to 89 atoms): 64 s each on 16 vCPUs (AMD EPYC).", "RPBE single point on a slab in our DFT code, with a search for lower electronic states, 2 runs (84 to 89 atoms): 46 to 76 s each on 16 vCPUs (AMD EPYC, Intel Xeon).", "rev-vdW-DF2 force constants of an adsorbate by finite differences in our DFT code (89 atoms): 605 s on 16 vCPUs (Intel Xeon)."]}